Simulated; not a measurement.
{"formula": "Y2CoSi2", "space_group": "C2/m", "property": "magnetic moments under pressure", "method": {"name": "r²SCAN, from cells of slightly less and more volume with the shape and atoms relaxed, at 0 K", "program": "dft", "known_error": "In our tests of r²SCAN on three strongly magnetic metals, the net moment's fall with pressure was within 12% of the measured one in two of them, but three times too small in YFe₂, and in 29 crystals whose d ln m/d ln V was 1 or more, another meta-GGA found no magnetic order in half, and typically differed by a factor of two in the rest."}, "notes": ["The remaining notes are on the crystal's structure and ground state.", "r²SCAN puts the magnetic metals Cr, Fe and Co too low in energy beside many of their compounds, so one that has been made can seem unstable, most of all where that element is among its competing phases.", "r²SCAN can give a metal moments that are too large, or that the real one lacks, and can choose the wrong order."], "structure": {"cell": {"a": 10.43, "b": 4.149, "c": 9.994, "beta": 119.15}, "sites": [["Y", "4i", 0.001, 0, 0.328], ["Y", "4i", 0.1878, 0, 0.1027], ["Co", "4i", 0.2721, 0, 0.6259], ["Si", "4i", 0.3448, 0, 0.4349], ["Si", "4i", 0.4988, 0, 0.1263]], "relaxed_in": "r²SCAN", "starting_structure": "a calculated one from the Materials Project"}, "values": {"log_moment_slope_with_log_volume": 1.7, "hydrostatic_bulk_modulus_GPa": 98.3}, "ground_state": {"method": "r²SCAN", "program": "dft", "energy_above_hull_meV_per_atom": 18, "magnetic_order": "ferromagnetic"}, "notes_on_the_results": {"notes": ["With 2% less and more volume (steps of 0.02 in ln V), and the shape and atoms relaxed, in the same magnetic order, the pressure changes by +2.06 and −1.87 GPa, which is a bulk modulus of 98.3 GPa. Each 1% of volume changes a by 0.39%, b by 0.27% and c by 0.32%, and the angles too.", "The integral of the spin density's size, which is 0.34 μB per atom, changes by −3.25% when squeezed and by +3.53% when stretched, so d ln m/d ln V is 1.70. The net moment changes by −0.039 and +0.046 μB per formula unit."]}, "run_times": {"this_property": ["r²SCAN relaxation in a fixed cell, 9 runs (10 atoms, 480 k-points, spin-polarised): from 36 s (2 steps) to 65 s (3 steps) on 16 vCPUs (AMD EPYC), summing to 7.5 min."]}}